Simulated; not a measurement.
{"material": "amorphous Zn₆₄In₁₈Sn₁₈ oxide", "nominal_atomic_percent": {"In": 7.93, "O": 55.95, "Sn": 7.93, "Zn": 28.19}, "how_its_cells_were_made": "The learned potential PET-MAD-S 1.6 cooled 6 melts of about 101 atoms (starting temperature 2500 to 3600 K) at 55 to 80 K/ps, with its pressure corrected to DFT's, to 45% of their starting temperature, and then to 300 K in a few ps. VASP, in r²SCAN+rVV10 without spin, then relaxed each glass's atoms and volume at 0 K. Springs kept the hot anions from pairing. So fast a quench leaves more disorder than a real glass has, and the composition may really crystallise or unmix.", "cells": 6, "density": {"method": "The volume that VASP's r²SCAN+rVV10 gave after the learned potential's quench.", "known_error": "It was 4% from the measured density (root mean square) in 45 oxide glasses and dense films.", "g_per_cm3": 6.16}, "thermal_conductivity": {"method": "Calculated by the harmonic theory of Allen and Feldman, in r²SCAN+rVV10 without spin, by our plane-wave PAW DFT code. That relaxed each cell's atoms again at its volume, to 0.003 eV/Å, and found its force constants by perturbation theory, at 500 eV and Γ. They were interpolated to 4×4×4 wavevectors, with the long-ranged forces of the Born charges. A mode's diffusivity sums its couplings to the others by the heat flux, and we gave that sum's delta function a Gaussian's standard deviation of 0.93 to 0.97 meV, which is four spacings of the lower half of the modes. The modes have Bose–Einstein statistics, and the structure is frozen at every temperature. Anharmonicity, the long free paths of sound waves, any electrons' heat and a film's interfaces are left out.", "known_error": "It usually reads low, and it failed its check on films. For about 55 bulk oxide glasses at room temperature, it gave a median 0.8 of the measured value, and 0.65 to 1.1 for eight in ten. About a quarter of those were measured as diffusivities, which we multiplied by our own heat capacities. For 19 oxide and nitride films the median was 0.8 too, but that range was 0.5 to 1.6, and it predicted the changes between one laboratory's films no better than assuming none. In–Zn and In–Ga–Zn oxides read 0.45 to 0.75, and no oxide of Hf or Zr could be checked. Other temperatures are nearly unchecked, and the cold values can be much lower still, as Si₃N₄'s was at 100 K.", "numerical_tests": "In tests on three to fourteen oxide cells each, other k-points, a higher cutoff or HSE06 moved the value at 300 K by under 2%. Twice the atoms moved Al₂O₃'s by 2%, and SiO₂'s by −1 ± 8%. VASP's force constants, with our own sum, agreed within 3% in two cells.", "cautions": ["Some of these results are doubtful; see the notes after them."], "at_300_k_w_per_m_k": 0.794, "its_standard_error_over_the_cells": 0.01, "by_cell_at_300_k_w_per_m_k": {"1": 0.779, "2": 0.836, "3": 0.784, "4": 0.752, "5": 0.807, "6": 0.806}, "thermal_diffusivity_at_300_k_mm2_per_s": 0.298, "by_temperature_w_per_m_k": {"100 K": 0.464, "150 K": 0.599, "200 K": 0.69, "250 K": 0.752, "300 K": 0.794, "400 K": 0.844, "500 K": 0.871, "600 K": 0.887}, "notes_on_the_results": {"cautions": ["In cells 2 and 6, the Bragg reflections are near or over our limit for a glass, so there may be some crystalline order."]}}, "minimum_thermal_conductivity": {"method": "Cahill and Pohl's formula, for comparison, with the speeds of sound from Voigt's averages of VASP's r²SCAN+rVV10 elastic constants. For those a learned potential proposed how the ions follow a strain.", "known_error": "For about 75 oxides and nitrides, the value at 300 K was a median 1.0 times the measured one, and 0.7 to 1.6 for eight in ten. Such cells' Young's moduli average about a fifth under the measured ones, so the speeds are probably a tenth low.", "longitudinal_and_transverse_speeds_km_per_s": [5.17, 2.51], "at_300_k_w_per_m_k": 0.94, "at_high_temperature_w_per_m_k": 1.1}, "thermodynamics": {"method": "Our harmonic sums over the same r²SCAN+rVV10 modes of our DFT code, at constant volume.", "known_error": "They weren't checked against measurements. They leave out anharmonicity, expansion, the glass transition and the configurational entropy.", "heat_capacity_j_per_g_k": {"100 K": 0.2, "150 K": 0.286, "200 K": 0.351, "250 K": 0.398, "300 K": 0.432, "400 K": 0.473, "500 K": 0.496, "600 K": 0.509}, "vibrational_entropy_at_300_k_j_per_k_and_mole_of_atoms": 22.6, "zero_point_energy_mev_per_atom": 60.2}, "vibrations": {"method": "Our sums over the same harmonic r²SCAN+rVV10 modes and Allen–Feldman diffusivities of our DFT code, with the cells pooled. A participation ratio is 1 where all atoms share a mode's energy equally.", "known_error": "They weren't checked against measurements. In four cells of various glasses, VASP's wavenumbers agreed within about 5 cm⁻¹ (root mean square). So small a cell describes the lowest band poorly, and overstates a localised mode's participation ratio.", "columns": ["per cent of the modes", "their mean diffusivity in mm²/s", "per cent of the conductivity at 300 K", "their mean participation ratio at Γ", "per cent of the infrared intensity at Γ, by the Born charges of every cell"], "by_wavenumber_per_cm": {"0 to 50": [1.9, 0.828, 6.6, 0.18, 0.3], "50 to 100": [10.3, 0.428, 18.3, 0.3, 1.4], "100 to 150": [13.3, 0.384, 21.0, 0.33, 2.0], "150 to 200": [9.9, 0.371, 14.6, 0.38, 3.9], "200 to 250": [8.6, 0.288, 9.5, 0.37, 4.5], "250 to 300": [7.2, 0.178, 4.7, 0.32, 6.5], "300 to 350": [5.7, 0.161, 3.2, 0.24, 13.5], "350 to 400": [6.5, 0.197, 4.1, 0.24, 17.9], "400 to 450": [6.8, 0.228, 4.7, 0.25, 16.1], "450 to 500": [6.7, 0.239, 4.5, 0.25, 13.0], "500 to 550": [6.6, 0.228, 3.8, 0.24, 8.4], "550 to 600": [6.2, 0.2, 2.9, 0.22, 5.4], "600 to 650": [5.4, 0.149, 1.7, 0.16, 3.8], "650 to 700": [3.3, 0.072, 0.5, 0.1, 1.9], "700 to 750": [1.5, 0.034, 0.1, 0.04, 1.3], "750 to 800": [0.2, 0.017, 0.0, 0.02, 0.2]}}, "dielectric_response": {"method": "Perturbation theory in r²SCAN+rVV10 by our DFT code, on a shifted 2×2×2 mesh, with the ions' part from the harmonic modes at Γ. One soft mode can dominate that part in a cell, so these are medians over every cell.", "known_error": "These weren't themselves checked against measurements. In 356 oxide cells both constants were a median 2% above those of a method in VASP, whose static constant erred by about 25% against measured oxides. That one was 1.6 to 1.8 times too high for five of nine films with much La or Zr, and only 0.4 to 0.6 of the four highest measured constants, those of Nb₂O₅, SrTa₂O₆, LaLuO₃ and a bismuth borate.", "electronic_dielectric_constant": 4.4, "static_dielectric_constant": 15.3, "mean_born_charges_e": {"In": 3.22, "O": -2.09, "Sn": 3.94, "Zn": 2.15}}, "run_times": ["r²SCAN+rVV10 relaxation, perturbation theory with a field and Allen–Feldman sums in our DFT code, 6 runs (100 to 102 atoms): 578 to 727 s each on 16 vCPUs (AMD EPYC, Intel Xeon)."]}